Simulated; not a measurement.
{"formula": "BaSi2O5", "space_group": "Pnma", "property": "Seebeck coefficient against doping and temperature", "of": {"carriers": "holes"}, "method": {"name": "Boltzmann equation at a constant relaxation time, on r²SCAN's bands with spin–orbit coupling", "program": "The DFT code and BoltzTraP2 26.3.1", "known_error": "In our only tests with gaps over 1 eV in r²SCAN, on three oxides and TiCoSb, whose gaps reach 2.2 eV, it fell short of all 14 measured coefficients, typically by a third. Our checks add no k-points between the lines that a note describes, so a value can occasionally be off by several times what they show, above all where many bands cross near an edge, as in a supercell."}, "notes": ["Each mass is that of one parabolic band with as many holes and the same conductivity or Seebeck coefficient.", "The values without an axis are for grains of all orientations side by side.", "While one sign of carrier conducts, the coefficient depends on how the relaxation time changes with energy, and not on its length. The second set of values has scattering in proportion to the density of states, which in doped crystals missed measurements by more, nearly always falling short, and sometimes had the wrong sign.", "Doping only moves the Fermi level in the static crystal's bands, which is crude at 10²¹ per cm³. Phonon drag and polarons are left out, and whether the crystal can be so doped or so heated isn't calculated.", "The remaining notes are on the crystal's structure and ground state.", "The gap in r²SCAN is typically 20 to 30% too narrow, by our tests."], "caution": "Some of these results are doubtful; see the notes after them.", "values": {"net_doping_per_cm3": [1e+18, 1e+19, 1e+20, 1e+21], "seebeck_coefficient_microvolt_per_K": {"300 K": [758, 560, 363, 178], "600 K": [821, 623, 425, 227], "900 K": [847, 648, 450, 250]}, "seebeck_coefficient_with_scattering_by_density_of_states_microvolt_per_K": {"300 K": [697, 499, 302, 124], "600 K": [789, 591, 393, 201], "900 K": [830, 631, 433, 236]}, "seebeck_coefficient_by_axis_microvolt_per_K": {"a": {"300 K": [null, null, null, null], "600 K": [null, null, null, null], "900 K": [null, null, null, null]}, "b": {"300 K": [772, 574, 376, 189], "600 K": [827, 628, 430, 230], "900 K": [845, 646, 448, 247]}, "c": {"300 K": [731, 532, 335, 142], "600 K": [802, 603, 405, 210], "900 K": [867, 669, 471, 278]}}, "conductivity_over_relaxation_time_1e18_per_ohm_m_s": {"300 K": [0.0064, 0.064, 0.64, 5.9], "600 K": [0.0046, 0.046, 0.46, 4.4], "900 K": [0.0035, 0.035, 0.35, 3.3]}, "conductivity_over_relaxation_time_by_axis_1e18_per_ohm_m_s": {"a": {"300 K": [null, null, null, null], "600 K": [null, null, null, null], "900 K": [null, null, null, null]}, "b": {"300 K": [0.015, 0.15, 1.5, 15], "600 K": [0.012, 0.12, 1.2, 11], "900 K": [0.0091, 0.091, 0.91, 8.7]}, "c": {"300 K": [0.0015, 0.015, 0.15, 1.3], "600 K": [0.00086, 0.0086, 0.085, 0.76], "900 K": [0.00065, 0.0065, 0.065, 0.61]}}, "fermi_level_below_the_valence_band_top_eV": {"300 K": [-0.17, -0.11, -0.05, 0.02], "600 K": [-0.39, -0.27, -0.15, -0.03], "900 K": [-0.63, -0.46, -0.28, -0.09]}, "conductivity_mass_in_electron_masses": {"300 K": [4.4, 4.4, 4.4, 4.8], "600 K": [6.1, 6.1, 6.1, 6.5], "900 K": [8.0, 8.0, 8.1, 8.5]}, "seebeck_mass_in_electron_masses": {"300 K": [7.8, 7.8, 7.8, 7.9], "600 K": [6.3, 6.3, 6.3, 6.0], "900 K": [5.1, 5.1, 5.1, 4.9]}, "highest_power_factor_over_relaxation_time_1e10_W_per_m_K2_s": {"300 K": 19, "600 K": 22, "900 K": 21}, "doping_at_that_power_factor_per_cm3": {"300 K": 1e+21, "600 K": 1e+21, "900 K": 1e+21}, "seebeck_coefficient_at_that_power_factor_microvolt_per_K": {"300 K": 178, "600 K": 227, "900 K": 250}, "gap_of_these_bands_eV": 5.5}, "structure": {"cell": {"a": 13.56, "b": 7.699, "c": 4.632}, "sites": [["Ba", "4c", 0.0437, 0.25, 0.2155], ["Si", "8d", 0.1834, 0.5481, 0.6378], ["O", "4c", 0.3383, 0.25, 0.0446], ["O", "8d", 0.0865, 0.0374, 0.7618], ["O", "8d", 0.219, 0.0541, 0.3458]], "relaxed_in": "r²SCAN", "starting_structure": "a measured one from the Crystallography Open Database"}, "ground_state": {"method": "r²SCAN", "program": "dft", "energy_above_hull_meV_per_atom": 0, "magnetic_order": "none"}, "notes_on_the_results": {"notes": ["The bands have a gap of 5.50 eV, against a gap of 5.50 eV without spin–orbit coupling.", "The sums count the calculated bands' states within 1.2 eV of the band edges, with BoltzTraP2's limit on the Fermi function's argument (fd._FD_XMAX) set to 60. For the second set, our script finds the mean squared velocity at each energy in bins of 0.005 meV, on up to eight randomly shifted k-meshes.", "BoltzTraP2 interpolated the bands from 189 k-points that symmetry leaves distinct, and misses further points near the edges by about 1 meV. The crystal's lattice planes lie up to 13.6 Å apart, so each k-point near a band edge was put on a line of 12 across the zone, at right angles to those planes. As a check, the sums were repeated with lines of half as many, and with a Fourier series that is smoother from one line to the next, each time with other random shifts. That changes the given tables of Seebeck coefficients and conductivities by 3% or less, with a coefficient's size taken as at least 86 μV/K and at most 500. Any that it changes by over 5%, or doesn't give, is null, as is an axis's coefficient wherever its conductivity is. So is any mass or power factor that rests on one, or itself changes by over 10%, or whose best doping isn't settled.", "The highest power factor is sought among the dopings of 10¹⁷ to 10²¹ per cm³ that give the coefficient the carriers' own sign, and leave the Fermi level within 0.5 eV of the gap. At 300, 600 and 900 K it is still rising at one of those limits."]}, "run_times": {"this_property": ["r²SCAN+SOC single point with band energies, 4 runs (32 atoms, 24 k-points): from 23 s (bands at 5 k-points) to 1.8 min (bands at 132 k-points) on 16 vCPUs, summing to 4.1 min.", "BoltzTraP2, band interpolation and Boltzmann transport, 3 runs (32 atoms, 20 bands): from 14 s (189 irreducible k-points) to 17 s (117 irreducible k-points) on 4 vCPUs (AMD EPYC), summing to 45 s.", "Together these used 69 vCPU-minutes."]}}